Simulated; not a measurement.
{"series": "the step the O vacancy + H₂ → 2 H on its cations, at the O vacancy of orthorhombic Hf₀.₅Zr₀.₅O₂ in a stack of orthorhombic Hf₀.₅Zr₀.₅O₂(100) on amorphous SiO₂, by its depth at interface 1, orthorhombic Hf₀.₅Zr₀.₅O₂(100) under amorphous SiO₂", "what_changes": "its depth, and with it the local bonds and strain, which differ from site to site", "about": "These values are gathered from the members' own records, and the series may have further members that aren't given here. A pair of members is compared in the methods that have both. The methods disagree on it if two put it in opposite orders, each by more than any stated margin, and it's otherwise too close to tell if one is within that margin. Signs are counted likewise. A percentage is null where the mean size is within the margin. Agreement between methods doesn't show that they're right.", "quantities": [{"quantity": "the barrier from the start, in eV", "methods_and_checks": ["Plane-wave PAW DFT, with waves that fade out about a cutoff of 510 eV and end at 561, the one k-point (¼, ¼, ¼) and 0.01 eV of Gaussian smearing. A learned potential proposed each route, and r²SCAN and HSE06 each relaxed its ends and its elastic band, unless a member's note says otherwise. The other hybrids are single points on HSE06's path, and the other functionals on r²SCAN's. Each member has its own lowest route, so the partner atoms can differ, as well as what the series changes. A route has a start and an end. Each is this route's own local minimum, with the reactants or the products side by side, and their lowest form can lie well under it. A site alone was relaxed once from the clean stack's structure, with no search for lower forms. Against 10 measured activation energies of H₂'s reaction with dangling bonds and of the H's loss, with zero-point terms, HSE06 was 0.35 eV off on average (16% of their size). That missed our marks, but beat predicting no change between like cases. The others' mean misses were: HISS 0.36 eV (17%), r²SCAN 0.39 eV (18%). At the Si and Ge of a channel, its barriers counted from H₂ in the gas were on average 0.33 eV too low (21%), and its energies to free an H atom 0.48 eV too high (18%). Some of the measured barriers count from H₂ dissolved in the oxide, which could move that first error by 0.1 eV (6%) either way. Those are all in Si, SiGe, SiC or SiO₂, and no other material's, passivant's or step's energy was checked."], "members": [{"member": "at a depth of 0.7 Å (O137, which was bonded to one Hf and one Zr)", "note": "In HSE06 and r²SCAN the start reacted as it relaxed, so it was relaxed again with Zr45–H263 and Hf49–H262 held apart, at about a learned potential's distance. It is no minimum, and energies that count from it depend on that distance. In HSE06 and r²SCAN the start's H₂ is stretched, so it is bound to the site and not free. In HSE06 and r²SCAN the program warned that the band's barrier is doubtful. In HSE06 and r²SCAN no point of the path is higher than its start, which stands for the top. In HSE06 the path from the start has to climb at least 0.52 eV out of a well past the top, which is more than its barrier. So no rate is given that way. In HSE06 the path passes a well of at least 0.52 eV, so it is more than one step, and only one of its tops was climbed. In r²SCAN the path from the start has to climb at least 0.78 eV out of a well past the top, which is more than its barrier. So no rate is given that way. In r²SCAN the path passes a well of at least 0.78 eV, so it is more than one step, and only one of its tops was climbed.", "HSE06": 0.0, "HISS": 0.0, "r²SCAN": 0.0, "r²SCAN+rVV10": 0.0, "RPBE": 0.0}, {"member": "at a depth of 1.8 Å (O121, which was bonded to two Hf and one Zr)", "note": "In HSE06 the program warned that an end may lie above its minimum, which would make the barrier from it too low. In HSE06 the path passes a well of at least 0.23 eV, so it is more than one step, and only one of its tops was climbed. In HSE06 the path dips at least 0.23 eV under its end on that side of the top, so the barrier from that dip is higher.", "HSE06": 0.49, "HISS": 0.57, "r²SCAN": 0.39, "r²SCAN+rVV10": 0.39, "RPBE": 0.56}], "agreement": {"margin": 0.05, "all methods": {"on_each_member's_sign": {"agree": 1, "disagree": 0, "too_close_to_tell": 1}, "on_each_pair's_order": {"agree": 1, "disagree": 0}}, "HISS against HSE06": {"on_each_member's_sign": {"agree": 1, "disagree": 0, "too_close_to_tell": 1}, "on_each_pair's_order": {"agree": 1, "disagree": 0}, "mean_difference": 0.04, "mean_absolute_difference_as_percent_of_the_mean_size": 16.3, "mean_absolute_difference_in_changes_between_members_as_percent_of_their_mean_size": 16.3}, "r²SCAN against HSE06": {"on_each_member's_sign": {"agree": 1, "disagree": 0, "too_close_to_tell": 1}, "on_each_pair's_order": {"agree": 1, "disagree": 0}, "mean_difference": -0.05, "mean_absolute_difference_as_percent_of_the_mean_size": 20.4, "mean_absolute_difference_in_changes_between_members_as_percent_of_their_mean_size": 20.4}, "r²SCAN+rVV10 against HSE06": {"on_each_member's_sign": {"agree": 1, "disagree": 0, "too_close_to_tell": 1}, "on_each_pair's_order": {"agree": 1, "disagree": 0}, "mean_difference": -0.05, "mean_absolute_difference_as_percent_of_the_mean_size": 20.4, "mean_absolute_difference_in_changes_between_members_as_percent_of_their_mean_size": 20.4}, "RPBE against HSE06": {"on_each_member's_sign": {"agree": 1, "disagree": 0, "too_close_to_tell": 1}, "on_each_pair's_order": {"agree": 1, "disagree": 0}, "mean_difference": 0.035, "mean_absolute_difference_as_percent_of_the_mean_size": 14.3, "mean_absolute_difference_in_changes_between_members_as_percent_of_their_mean_size": 14.3}}}, {"quantity": "the reverse barrier, in eV", "methods_and_checks": ["Plane-wave PAW DFT, with waves that fade out about a cutoff of 510 eV and end at 561, the one k-point (¼, ¼, ¼) and 0.01 eV of Gaussian smearing. A learned potential proposed each route, and r²SCAN and HSE06 each relaxed its ends and its elastic band, unless a member's note says otherwise. The other hybrids are single points on HSE06's path, and the other functionals on r²SCAN's. Each member has its own lowest route, so the partner atoms can differ, as well as what the series changes. A route has a start and an end. Each is this route's own local minimum, with the reactants or the products side by side, and their lowest form can lie well under it. A site alone was relaxed once from the clean stack's structure, with no search for lower forms. Against 10 measured activation energies of H₂'s reaction with dangling bonds and of the H's loss, with zero-point terms, HSE06 was 0.35 eV off on average (16% of their size). That missed our marks, but beat predicting no change between like cases. The others' mean misses were: HISS 0.36 eV (17%), r²SCAN 0.39 eV (18%). At the Si and Ge of a channel, its barriers counted from H₂ in the gas were on average 0.33 eV too low (21%), and its energies to free an H atom 0.48 eV too high (18%). Some of the measured barriers count from H₂ dissolved in the oxide, which could move that first error by 0.1 eV (6%) either way. Those are all in Si, SiGe, SiC or SiO₂, and no other material's, passivant's or step's energy was checked."], "members": [{"member": "at a depth of 0.7 Å (O137, which was bonded to one Hf and one Zr)", "note": "In HSE06 and r²SCAN the start reacted as it relaxed, so it was relaxed again with Zr45–H263 and Hf49–H262 held apart, at about a learned potential's distance. It is no minimum, and energies that count from it depend on that distance. In HSE06 and r²SCAN the start's H₂ is stretched, so it is bound to the site and not free. In HSE06 and r²SCAN the program warned that the band's barrier is doubtful. In HSE06 and r²SCAN no point of the path is higher than its start, which stands for the top. In HSE06 the path from the start has to climb at least 0.52 eV out of a well past the top, which is more than its barrier. So no rate is given that way. In HSE06 the path passes a well of at least 0.52 eV, so it is more than one step, and only one of its tops was climbed. In r²SCAN the path from the start has to climb at least 0.78 eV out of a well past the top, which is more than its barrier. So no rate is given that way. In r²SCAN the path passes a well of at least 0.78 eV, so it is more than one step, and only one of its tops was climbed.", "HSE06": 2.05, "HISS": 2.24, "r²SCAN": 2.0, "r²SCAN+rVV10": 1.99, "RPBE": 1.82}, {"member": "at a depth of 1.8 Å (O121, which was bonded to two Hf and one Zr)", "note": "In HSE06 the program warned that an end may lie above its minimum, which would make the barrier from it too low. In HSE06 the path passes a well of at least 0.23 eV, so it is more than one step, and only one of its tops was climbed. In HSE06 the path dips at least 0.23 eV under its end on that side of the top, so the barrier from that dip is higher.", "HSE06": 1.59, "HISS": 1.78, "r²SCAN": 1.54, "r²SCAN+rVV10": 1.53, "RPBE": 1.4}], "agreement": {"margin": 0.05, "all methods": {"on_each_member's_sign": {"agree": 2, "disagree": 0}, "on_each_pair's_order": {"agree": 1, "disagree": 0}}, "HISS against HSE06": {"on_each_member's_sign": {"agree": 2, "disagree": 0}, "on_each_pair's_order": {"agree": 1, "disagree": 0}, "mean_difference": 0.19, "mean_absolute_difference_as_percent_of_the_mean_size": 10.4, "mean_absolute_difference_in_changes_between_members_as_percent_of_their_mean_size": 0.0}, "r²SCAN against HSE06": {"on_each_member's_sign": {"agree": 2, "disagree": 0}, "on_each_pair's_order": {"agree": 1, "disagree": 0}, "mean_difference": -0.05, "mean_absolute_difference_as_percent_of_the_mean_size": 2.7, "mean_absolute_difference_in_changes_between_members_as_percent_of_their_mean_size": 0.0}, "r²SCAN+rVV10 against HSE06": {"on_each_member's_sign": {"agree": 2, "disagree": 0}, "on_each_pair's_order": {"agree": 1, "disagree": 0}, "mean_difference": -0.06, "mean_absolute_difference_as_percent_of_the_mean_size": 3.3, "mean_absolute_difference_in_changes_between_members_as_percent_of_their_mean_size": 0.0}, "RPBE against HSE06": {"on_each_member's_sign": {"agree": 2, "disagree": 0}, "on_each_pair's_order": {"agree": 1, "disagree": 0}, "mean_difference": -0.21, "mean_absolute_difference_as_percent_of_the_mean_size": 11.5, "mean_absolute_difference_in_changes_between_members_as_percent_of_their_mean_size": 8.7}}}, {"quantity": "the reaction energy, in eV", "methods_and_checks": ["Plane-wave PAW DFT, with waves that fade out about a cutoff of 510 eV and end at 561, the one k-point (¼, ¼, ¼) and 0.01 eV of Gaussian smearing. A learned potential proposed each route, and r²SCAN and HSE06 each relaxed its ends and its elastic band, unless a member's note says otherwise. The other hybrids are single points on HSE06's path, and the other functionals on r²SCAN's. Each member has its own lowest route, so the partner atoms can differ, as well as what the series changes. A route has a start and an end. Each is this route's own local minimum, with the reactants or the products side by side, and their lowest form can lie well under it. A site alone was relaxed once from the clean stack's structure, with no search for lower forms. Against 10 measured activation energies of H₂'s reaction with dangling bonds and of the H's loss, with zero-point terms, HSE06 was 0.35 eV off on average (16% of their size). That missed our marks, but beat predicting no change between like cases. The others' mean misses were: HISS 0.36 eV (17%), r²SCAN 0.39 eV (18%). At the Si and Ge of a channel, its barriers counted from H₂ in the gas were on average 0.33 eV too low (21%), and its energies to free an H atom 0.48 eV too high (18%). Some of the measured barriers count from H₂ dissolved in the oxide, which could move that first error by 0.1 eV (6%) either way. Those are all in Si, SiGe, SiC or SiO₂, and no other material's, passivant's or step's energy was checked."], "members": [{"member": "at a depth of 0.7 Å (O137, which was bonded to one Hf and one Zr)", "note": "In HSE06 and r²SCAN the start reacted as it relaxed, so it was relaxed again with Zr45–H263 and Hf49–H262 held apart, at about a learned potential's distance. It is no minimum, and energies that count from it depend on that distance. In HSE06 and r²SCAN the start's H₂ is stretched, so it is bound to the site and not free. In HSE06 and r²SCAN the program warned that the band's barrier is doubtful. In HSE06 and r²SCAN no point of the path is higher than its start, which stands for the top. In HSE06 the path from the start has to climb at least 0.52 eV out of a well past the top, which is more than its barrier. So no rate is given that way. In HSE06 the path passes a well of at least 0.52 eV, so it is more than one step, and only one of its tops was climbed. In r²SCAN the path from the start has to climb at least 0.78 eV out of a well past the top, which is more than its barrier. So no rate is given that way. In r²SCAN the path passes a well of at least 0.78 eV, so it is more than one step, and only one of its tops was climbed.", "HSE06": -2.05, "HISS": -2.24, "r²SCAN": -2.0, "r²SCAN+rVV10": -1.99, "RPBE": -1.82}, {"member": "at a depth of 1.8 Å (O121, which was bonded to two Hf and one Zr)", "note": "In HSE06 the program warned that an end may lie above its minimum, which would make the barrier from it too low. In HSE06 the path passes a well of at least 0.23 eV, so it is more than one step, and only one of its tops was climbed. In HSE06 the path dips at least 0.23 eV under its end on that side of the top, so the barrier from that dip is higher.", "HSE06": -1.1, "HISS": -1.21, "r²SCAN": -1.15, "r²SCAN+rVV10": -1.14, "RPBE": -0.83}], "agreement": {"margin": 0.05, "all methods": {"on_each_member's_sign": {"agree": 2, "disagree": 0}, "on_each_pair's_order": {"agree": 1, "disagree": 0}}, "HISS against HSE06": {"on_each_member's_sign": {"agree": 2, "disagree": 0}, "on_each_pair's_order": {"agree": 1, "disagree": 0}, "mean_difference": -0.15, "mean_absolute_difference_as_percent_of_the_mean_size": 9.5, "mean_absolute_difference_in_changes_between_members_as_percent_of_their_mean_size": 8.4}, "r²SCAN against HSE06": {"on_each_member's_sign": {"agree": 2, "disagree": 0}, "on_each_pair's_order": {"agree": 1, "disagree": 0}, "mean_difference": 0.0, "mean_absolute_difference_as_percent_of_the_mean_size": 3.2, "mean_absolute_difference_in_changes_between_members_as_percent_of_their_mean_size": 10.5}, "r²SCAN+rVV10 against HSE06": {"on_each_member's_sign": {"agree": 2, "disagree": 0}, "on_each_pair's_order": {"agree": 1, "disagree": 0}, "mean_difference": 0.01, "mean_absolute_difference_as_percent_of_the_mean_size": 3.2, "mean_absolute_difference_in_changes_between_members_as_percent_of_their_mean_size": 10.5}, "RPBE against HSE06": {"on_each_member's_sign": {"agree": 2, "disagree": 0}, "on_each_pair's_order": {"agree": 1, "disagree": 0}, "mean_difference": 0.25, "mean_absolute_difference_as_percent_of_the_mean_size": 15.9, "mean_absolute_difference_in_changes_between_members_as_percent_of_their_mean_size": 4.2}}}, {"quantity": "the top's height over the separated reactants, with the site neutral, any molecule in the gas and any carrier at the band edge of orthorhombic Hf₀.₅Zr₀.₅O₂, in eV", "methods_and_checks": ["Plane-wave PAW DFT, with waves that fade out about a cutoff of 510 eV and end at 561, the one k-point (¼, ¼, ¼) and 0.01 eV of Gaussian smearing. A learned potential proposed each route, and r²SCAN and HSE06 each relaxed its ends and its elastic band, unless a member's note says otherwise. The other hybrids are single points on HSE06's path, and the other functionals on r²SCAN's. Each member has its own lowest route, so the partner atoms can differ, as well as what the series changes. A route has a start and an end. Each is this route's own local minimum, with the reactants or the products side by side, and their lowest form can lie well under it. A site alone was relaxed once from the clean stack's structure, with no search for lower forms. Against 10 measured activation energies of H₂'s reaction with dangling bonds and of the H's loss, with zero-point terms, HSE06 was 0.35 eV off on average (16% of their size). That missed our marks, but beat predicting no change between like cases. The others' mean misses were: HISS 0.36 eV (17%), r²SCAN 0.39 eV (18%). At the Si and Ge of a channel, its barriers counted from H₂ in the gas were on average 0.33 eV too low (21%), and its energies to free an H atom 0.48 eV too high (18%). Some of the measured barriers count from H₂ dissolved in the oxide, which could move that first error by 0.1 eV (6%) either way. Those are all in Si, SiGe, SiC or SiO₂, and no other material's, passivant's or step's energy was checked."], "members": [{"member": "at a depth of 0.7 Å (O137, which was bonded to one Hf and one Zr)", "note": "In HSE06 and r²SCAN the start reacted as it relaxed, so it was relaxed again with Zr45–H263 and Hf49–H262 held apart, at about a learned potential's distance. It is no minimum, and energies that count from it depend on that distance. In HSE06 and r²SCAN the start's H₂ is stretched, so it is bound to the site and not free. In HSE06 and r²SCAN the program warned that the band's barrier is doubtful. In HSE06 and r²SCAN no point of the path is higher than its start, which stands for the top. In HSE06 the path from the start has to climb at least 0.52 eV out of a well past the top, which is more than its barrier. So no rate is given that way. In HSE06 the path passes a well of at least 0.52 eV, so it is more than one step, and only one of its tops was climbed. In r²SCAN the path from the start has to climb at least 0.78 eV out of a well past the top, which is more than its barrier. So no rate is given that way. In r²SCAN the path passes a well of at least 0.78 eV, so it is more than one step, and only one of its tops was climbed.", "HSE06": 0.74, "HISS": 0.81, "r²SCAN": 0.63, "r²SCAN+rVV10": 0.52, "RPBE": 0.99}, {"member": "at a depth of 1.8 Å (O121, which was bonded to two Hf and one Zr)", "note": "In HSE06 the program warned that an end may lie above its minimum, which would make the barrier from it too low. In HSE06 the path passes a well of at least 0.23 eV, so it is more than one step, and only one of its tops was climbed. In HSE06 the path dips at least 0.23 eV under its end on that side of the top, so the barrier from that dip is higher.", "HSE06": 0.61, "HISS": 0.66, "r²SCAN": 0.46, "r²SCAN+rVV10": 0.35, "RPBE": 0.86}], "agreement": {"margin": 0.05, "all methods": {"on_each_member's_sign": {"agree": 2, "disagree": 0}, "on_each_pair's_order": {"agree": 1, "disagree": 0}}, "HISS against HSE06": {"on_each_member's_sign": {"agree": 2, "disagree": 0}, "on_each_pair's_order": {"agree": 1, "disagree": 0}, "mean_difference": 0.06, "mean_absolute_difference_as_percent_of_the_mean_size": 8.9, "mean_absolute_difference_in_changes_between_members_as_percent_of_their_mean_size": 15.4}, "r²SCAN against HSE06": {"on_each_member's_sign": {"agree": 2, "disagree": 0}, "on_each_pair's_order": {"agree": 1, "disagree": 0}, "mean_difference": -0.13, "mean_absolute_difference_as_percent_of_the_mean_size": 19.3, "mean_absolute_difference_in_changes_between_members_as_percent_of_their_mean_size": 30.8}, "r²SCAN+rVV10 against HSE06": {"on_each_member's_sign": {"agree": 2, "disagree": 0}, "on_each_pair's_order": {"agree": 1, "disagree": 0}, "mean_difference": -0.24, "mean_absolute_difference_as_percent_of_the_mean_size": 35.6, "mean_absolute_difference_in_changes_between_members_as_percent_of_their_mean_size": 30.8}, "RPBE against HSE06": {"on_each_member's_sign": {"agree": 2, "disagree": 0}, "on_each_pair's_order": {"agree": 1, "disagree": 0}, "mean_difference": 0.25, "mean_absolute_difference_as_percent_of_the_mean_size": 37.0, "mean_absolute_difference_in_changes_between_members_as_percent_of_their_mean_size": 0.0}}}]}